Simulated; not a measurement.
{"formula": "Rb2CuVS4", "space_group": "Fddd", "property": "the gap in a hybrid that is tuned to an exact condition in this crystal", "method": {"name": "an optimally tuned hybrid, starting from the crystal as relaxed in r²SCAN+rVV10", "program": "Our DFT code; Quantum ESPRESSO 7.5 and the patched development version 8.0dev_s227 for the tuning; Wannier90 4.0.3", "run_in": "an optimally tuned hybrid with spin–orbit coupling", "in_general": "It is a PBE-based variant of Wing et al.'s hybrid (arXiv:2012.03278). Exact exchange has a share 1/ε∞ at long range. At short range it is tuned until removing an electron from a valence Wannier function costs its level's depth. Elements beyond Ni bring spin–orbit coupling. On 16 simple solids' measured cells, ours missed measured gaps by 0.13 eV on average, 0.4 at worst, allowing for omitted zero-point motion. Quantum ESPRESSO gives the energies, Wannier90 the function, pydefect the images' term and our DFT code the bands. Our own scripts find the share and the function's level and spread, and take spin–orbit coupling and off-mesh edges from a simpler hybrid.", "caveats": ["With r²SCAN's permittivity in place of a hybrid's, this version's gaps lay 0.1 eV under the published method's on average in 16 solids, and 0.3 eV under at most."]}, "notes": ["The crystal as relaxed in r²SCAN+rVV10 was calculated, with no atom moved, in a hybrid based on PBE whose share of exact exchange changes smoothly with the distance between electrons, from one value to another, and is half-way at 1.3 Å. That distance, set by a range parameter of 0.2 per bohr, is held fixed. Quantum ESPRESSO and Wannier90 tuned the share, and our DFT code gave the bands."], "caution": "Some of these results are doubtful; see the notes after them.", "values": {"band_gap_by_the_optimally_tuned_hybrid_in_eV": 2.87, "excess_of_the_least_direct_gap_over_the_band_gap_by_the_optimally_tuned_hybrid_in_eV": 0.28, "tuned_share_of_exact_exchange_at_short_range_in_%": 23.5, "spread_of_the_Wannier_function_that_it's_tuned_on_in_Å²": 2.22}, "structure": {"origin_choice": 2, "cell": {"a": 5.405, "b": 13.221, "c": 23.186}, "sites": [["Rb", "16g", 0.125, 0.125, 0.4462], ["Cu", "8a", 0.125, 0.125, 0.125], ["V", "8b", 0.125, 0.125, 0.625], ["S", "32h", 0.1073, 0.2801, 0.9286]], "relaxed_in": "r²SCAN+rVV10", "starting_structure": "a measured one from the Crystallography Open Database"}, "notes_on_the_results": {"notes": ["At long range the share is 22.1%, the inverse of the electronic permittivity, which by perturbation theory in r²SCAN is 4.53, the mean of the principal values 3.74, 4.04 and 5.82. One share is a rough description of screening that differs so much by direction.", "The share at short range was tuned on a Wannier function of the topmost isolated valence bands (17 per formula unit). Of the functions nearest to S, which make up 75% of the levels near the valence top, it had the highest mean level in a first trial. Its centre is at S, and its spread is 2.22 Å².", "In exact theory, taking an electron out of the highest filled level costs just that level's depth. A solid's bands are too spread out to show whether a hybrid obeys this, so it is asked of the function. In a cell of 48 atoms, with 0.42 eV added for the hole's periodic images, taking the electron out cost 0.01 eV less than the depth at a share of 24%, and 0.11 eV less than the depth at a share of 29%. A straight line through those gives the tuned share, 23.5%. An error of a tenth in the images' term would move that by 2.0 points.", "Band gap in the tuned hybrid, with spin–orbit coupling: 2.87 eV, indirect, from a point near k = (0.5, 0, 0.17) to a point near k = (0, 0, 0.5). The least direct gap is 3.15 eV, at a point near k = (0.47, 0, 0). Without the coupling the band gap is 2.88 eV. The change that the coupling makes was found on a coarser k-mesh. Here k is in the reciprocal axes of the conventional cell."]}, "run_times": {"this_calculation": ["Our DFT code, r²SCAN DFPT permittivity and Born charges with their ground state (16 atoms, 40 k-points, 40-point k-mesh for the density and further k-points of its own for the field's response): 20 s on 16 vCPUs (AMD EPYC).", "pydefect, image-charge correction: 2 s on 4 vCPUs (AMD EPYC).", "Our DFT code, PBE-based global hybrid single point with band energies (16 atoms, 40 k-points, bands at 3 k-points): 73 s on 32 vCPUs (AMD EPYC).", "Our DFT code, PBE-based global hybrid single point with band energies (16 atoms, 15 k-points, bands at 7 k-points): 1.8 min on 16 vCPUs (AMD EPYC).", "Our DFT code, range-separated hybrid single point (16 atoms, 40 k-points): 86 s on 32 vCPUs (AMD EPYC).", "Our DFT code, range-separated hybrid single point (16 atoms, 15 k-points): 60 s on 16 vCPUs (AMD EPYC).", "Our DFT code, r²SCAN+SOC single point with band energies (16 atoms, 20 k-points, with a search for the band edges over many further k-points): 16 s on 16 vCPUs (AMD EPYC).", "Our DFT code, PBE-based global hybrid+SOC single point with band energies (16 atoms, 15 k-points, bands at 5 k-points): 4.8 min on 32 vCPUs (AMD EPYC)."]}}